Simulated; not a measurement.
{"formula": "Co2VGa", "space_group": "Fm-3m", "property": "relaxed structure and ground state", "method": {"name": "PBE+D3", "program": "dft", "in_general": "The crystal is relaxed with density functional theory in a plane-wave PAW code, using PBE+D3, with spin. That is PBE, a GGA functional, with the D3(BJ) correction for dispersion forces. DFT starts from a learned potential's guess (PET-MAD or PET-OMat) where that lies near the starting structure, and from the starting structure too where the guess goes far. A few collinear magnetic orders are tried wherever a moment survives, and the relaxation keeps the starting symmetry unless such an order lowers it. All this is at 0 K, for perfectly ordered crystals, without zero-point energy, spin–orbit coupling or a Hubbard U."}, "values": {"volume_Å3_per_atom": 11.56, "density_g_per_cm3": 8.57, "formation_energy_eV_per_atom": -0.344, "band_gap_eV": 0.0, "magnetic_order": "ferromagnetic", "net_spin_moment_μB_per_formula_unit": 2.0, "largest_atomic_spin_moment_μB": 0.92}, "structure": {"cell": {"a": 5.697}, "sites": [["Co", "8c", 0.25, 0.25, 0.25], ["V", "4a", 0, 0, 0], ["Ga", "4b", 0.5, 0.5, 0.5]], "relaxed_in": "PBE+D3", "starting_structure": "a measured one from the Crystallography Open Database", "before_relaxation": {"space_group": "Fm-3m", "cell": {"a": 5.782}, "sites": [["Co", "8c", 0.25, 0.25, 0.25], ["V", "4a", 0, 0, 0], ["Ga", "4b", 0.5, 0.5, 0.5]]}}, "measured": ["Measured at an unlisted temperature: a = 5.782 Å (Dopovidi Akademii Nauk Ukrains'koi RSR, page 1329, 1962; COD 1524871). The relaxed volume is 4.3% smaller."], "notes_on_the_results": {"notes": ["Relaxed Co₂VGa: space group Fm-3m, 4 atoms in the primitive cell, 11.56 Å³ per atom, 8.57 g/cm³", "Neighbours: Co has 4 V at 2.47 Å, 4 Ga at 2.47 Å and 6 Co at 2.85 Å. V has 8 Co at 2.47 Å and 6 Ga at 2.85 Å. Ga has 8 Co at 2.47 Å and 6 V at 2.85 Å.", "Formation energy: −0.344 eV per atom, from ferromagnetic hcp Co (space group P6_3/mmc), bcc V (space group Im-3m) and α-Ga (space group Cmce).", "Magnetism: ferromagnetic, with a net moment of 2.00 μB per formula unit (μ₀M = 0.504 T). The moments within atomic spheres, whose radii are about 0.4 of each atom's shortest bond and so grow with it, are Co 0.92, V 0.22 μB.", "This is the lowest state found from eight collinear starts. On the structure relaxed from parallel spins, rougher runs with fewer k-points give the states these energies in meV per Co, by the share of Co–Co pairs that are opposed: parallel, 0; 1/6 at 2.85 Å, +47; 2/3 at 2.85 Å, +74; half at 2.85 Å, +75. With each relaxed and with the full k-points, the best other state of short period lies 72 meV per Co higher. An order that turns over less often, as with two layers up and two down, or unevenly, as with one spin in four, lies closer to parallel spins, at +47 meV per Co in the rougher runs, but isn't counted as the best other state. The list leaves out further states, from +77 up.", "Band gap (PBE+D3): none, so it is a metal. The density of states at the Fermi level, averaged over about 0.1 eV, is 0.42 per eV per atom. Its spin polarisation is 98%, in favour of the majority spin. It is on the verge of being a half-metal, and isn't counted as one: the minority spin has a gap of 0.21 eV, with the Fermi level within 0.05 eV of its upper edge."]}, "run_times": {"this_calculation": ["PBE+D3 single point, 10 runs: from 4 s (4 atoms, 9×9×9 k-mesh, light settings) to 24 s (16 atoms, 216 k-points, spin-polarised, light settings) on 4 vCPUs (Intel Xeon), summing to 96 s.", "PBE+D3 relaxation, 7 runs: from 5 s (4 atoms, 9×9×9 k-mesh, 5 steps) to 33 s (8 atoms, 392 k-points, spin-polarised, 11 steps) on 4 vCPUs (Intel Xeon), summing to 2.0 min.", "PBE+D3 single point, 2 runs (4 atoms, 9×9×9 k-mesh, spin-polarised, light settings): 12 to 21 s each on 4 vCPUs (Intel Xeon).", "PBE+D3 single point with band energies, 2 runs (4 atoms, 17×17×17 k-mesh, spin-polarised): 8 s (bands at 5 k-points) and 10 s (bands at 145 k-points) on 4 vCPUs (Intel Xeon).", "s-dftd3, D3 dispersion energies at several volumes (4 atoms): 1 s on 4 vCPUs (AMD EPYC).", "Together these used 18 vCPU-minutes."]}}